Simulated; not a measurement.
{"formula": "Cs2MgFe(CN)6", "space_group": "Fm-3m", "property": "electronic permittivity and Born charges", "method": {"name": "HSE06 perturbation theory, with the ions held, on the structure from r²SCAN", "program": "dft", "known_error": "In our tests of HSE06 on 19 crystals without moments, the electronic permittivity was typically 2% from the measured one, and at worst 35% too low."}, "notes": ["The indices and the reflectance, at normal incidence, hold well below the gap and above the vibrations, and the polarisability is by Clausius and Mossotti's relation.", "Tensors have x along a and y in the plane of a and b, and a Born tensor is that of the atom at its site's listed position, with a row for each direction of the field.", "The structure's stability wasn't tested in HSE06.", "The remaining notes are on the crystal's structure and ground state.", "The gap in r²SCAN is typically 20 to 30% too narrow, by our tests."], "values": {"electronic_permittivity": 2.74, "refractive_index": 1.65, "principal_refractive_indices": [1.654, 1.654, 1.654], "birefringence": 0.0, "reflectance_below_the_gap": 0.061, "electronic_polarisability_Å3_per_formula_unit": 24.5, "electronic_permittivity_tensor": [[2.74, 0, 0], [0, 2.74, 0], [0, 0, 2.74]], "born_charges_e": [{"site": "Cs", "mean": 1.3}, {"site": "Mg", "mean": 2.78}, {"site": "Fe", "mean": -2.19}, {"site": "C", "mean": 0.76, "tensor": [[1.87, 0, 0], [0, 0.2, 0], [0, 0, 0.2]]}, {"site": "N", "mean": -1.29, "tensor": [[-2.24, 0, 0], [0, -0.82, 0], [0, 0, -0.82]]}]}, "structure": {"cell": {"a": 10.385}, "sites": [["Cs", "8c", 0.25, 0.25, 0.25], ["Mg", "4a", 0, 0, 0], ["Fe", "4b", 0.5, 0.5, 0.5], ["C", "24e", 0.3192, 0, 0], ["N", "24e", 0.2068, 0, 0]], "relaxed_in": "r²SCAN", "starting_structure": "a calculated one from the Materials Project"}, "ground_state": {"method": "r²SCAN", "program": "dft", "energy_above_hull_meV_per_atom": 0, "magnetic_order": "none"}, "run_times": {"this_property": ["HSE06 single point (16 atoms, 2×2×2 k-mesh): 8 s on 16 vCPUs (AMD EPYC).", "HSE06 DFPT permittivity and Born charges with their ground state (16 atoms, 2×2×2 k-mesh, further k-points of its own for the field's response): 21 s on 16 vCPUs (AMD EPYC).", "Together these used 7.7 vCPU-minutes."]}}